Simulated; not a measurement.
{"formula": "Ca2SnO4", "space_group": "Pbam", "property": "effective masses", "method": {"name": "r²SCAN without spin–orbit coupling or phonons, as the bare bands' conductivity masses, averaged over each edge's carriers at 300 K", "program": "The DFT code and BoltzTraP2 26.3.1"}, "notes": ["A carrier's mass is the harmonic mean over directions.", "The distance to the next band is the least at one k-point, among the states within 0.1 eV of the edge.", "Coordinates of k are in the reciprocal axes of the conventional cell.", "The remaining notes are on the crystal's structure and ground state.", "The gap in r²SCAN is typically 20 to 30% too narrow, by our tests."], "caution": "Some of these results are doubtful; see the notes after them.", "structure": {"cell": {"a": 5.745, "b": 9.714, "c": 3.266}, "sites": [["Ca", "4g", 0.0703, 0.3183, 0], ["Sn", "2b", 0, 0, 0.5], ["O", "4g", 0.2274, 0.0484, 0], ["O", "4h", 0.1356, 0.8072, 0.5]], "relaxed_in": "r²SCAN", "starting_structure": "a measured one from the Crystallography Open Database"}, "values": {"electron_mass_mₑ": 0.4, "electron_masses_by_direction_mₑ": {"along c": 0.33, "along a": 0.42, "along b": 0.46}, "electron_density_of_states_mass_mₑ": 0.39, "effective_density_of_conduction_states_at_300_K_per_cm3": 6.2e+18, "conduction_bottom_at": "Γ", "distance_to_the_next_conduction_band_eV": 1.3, "hole_mass_mₑ": 3.0, "hole_masses_by_direction_mₑ": {"along b": 2.2, "along a": 3.4, "along c": 4.2}, "hole_density_of_states_mass_mₑ": 7.2, "effective_density_of_valence_states_at_300_K_per_cm3": 4.9e+20, "valence_top_at": "zone-boundary point k = (0, 0, 0.5)", "distance_to_the_next_valence_band_eV": 0.0}, "ground_state": {"method": "r²SCAN", "program": "dft", "energy_above_hull_meV_per_atom": 0, "magnetic_order": "none"}, "notes_on_the_results": {"notes": ["The valence band comes within 0.02 eV of its top at Γ too.", "HSE06 puts a band edge in another valley, so the masses may differ from these."], "on_the_method": {"known_error": "We have no test on bands as narrow as its holes', whose masses depend strongly on the functional, and whose real carriers often hop as small polarons, while in our tests the electrons' masses of 12 semiconductors were 8% off HSE06's."}}, "run_times": {"this_property": ["r²SCAN single point with band energies (14 atoms, 60 k-points, bands at 60 k-points): 9 s on 4 vCPUs (AMD EPYC).", "r²SCAN single point with band energies, 5 runs (14 atoms, 60 k-points): from 8 s (bands at 138 k-points) to 19 s (bands at 320 k-points) on 16 vCPUs, summing to 61 s.", "BoltzTraP2, band interpolation and Boltzmann transport (14 atoms, 9 bands, 695 irreducible k-points): 27 s on 4 vCPUs (AMD EPYC).", "Together these used 19 vCPU-minutes."]}}